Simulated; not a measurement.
{"formula": "Ba3Ga2Sn2", "space_group": "Immm", "property": "optical response and colour of a metal", "method": {"name": "r²SCAN", "program": "dft", "known_error": "In our tests on 21 metals, its reflectance near 633 nm missed the measured one by 4 percentage points in the median, but by 19 to 28 in copper, TiN and AuAl₂, and in an earlier test by 38 in VN."}, "notes": ["The spectrum is that of independent particles, without local fields or spin–orbit coupling. The free electrons' damping isn't calculated, but taken as 0.1 eV. The transitions between bands are smeared by 0.1 eV, and their lifetimes, which would smooth peaks and dips, are left out.", "A reflectance is a flat surface's at normal incidence, and the colour is that of its mirror reflection in daylight. They and ε are means over polarisations. The film is free-standing and has that mean ε, and the sunlight is AM1.5G. The sphere is far smaller than the wavelength, and a value for a range is a mean over photon energy.", "The lowest plasmon is taken as the first energy at which ε₁ rises through zero with an ε₂ under 2, or under 5 if that zero is sharp. The strongest peak of energy loss can lie far higher. Over 8 eV ε₁ often grazes zero, so the plasmon can be many eV wide, and another zero could have counted. Its energy hasn't been tested against measurement."], "values": {"unscreened_plasma_energy_of_free_electrons_eV": 2.05, "least_unscreened_plasma_energy_over_polarisations_eV": 0.82, "polarisation_of_plasmon_and_onset": "along a", "lowest_plasmon_eV": 10.25, "interband_onset_eV": 0.37, "reflectance_percent": {"450 nm": 45, "550 nm": 48, "633 nm": 42, "650 nm": 43}, "permittivity_at_633_nm": {"ε1": 9.2, "ε2": 15}, "interband_ε2": {"0.5 eV": 3.0, "0.75 eV": 9.0, "1 eV": 12, "1.25 eV": 14, "1.5 eV": 13, "2 eV": 15, "3 eV": 11, "5 eV": 5.5}, "colour_CIELAB": {"L*": 74, "a*": -4, "b*": 1, "C*": 4}, "sunlight_absorbed_by_an_opaque_piece_percent": 57, "daylight_through_a_10_nm_film_percent": 26, "width_of_hyperbolic_range_eV": 0.18, "absorption_of_a_small_sphere_in_water_um2_per_um3": {"400 to 700 nm": 14, "700 to 1350 nm": 4.4}, "mean_interband_ε2_from_800_to_2500_nm": 11}, "structure": {"cell": {"a": 4.589, "b": 5.233, "c": 20.466}, "sites": [["Ba", "2a", 0, 0, 0], ["Ba", "4j", 0.5, 0, 0.1804], ["Ga", "4i", 0, 0, 0.4404], ["Sn", "4j", 0.5, 0, 0.3654]], "relaxed_in": "r²SCAN", "starting_structure": "a calculated one, made by putting other elements into a structure from the Materials Project or the Crystallography Open Database and relaxing it with the learned potential PET-OMat"}, "ground_state": {"method": "r²SCAN", "program": "dft", "energy_above_hull_meV_per_atom": 0, "magnetic_order": "none"}, "notes_on_the_results": {"notes": ["The free electrons' plasma energy is 2.05 eV (2.7 along a, 2.1 along b and 0.8 along c). The plasmon is given for light polarised along a, where the crystal conducts best. That polarisation's ε₁ first rises through zero at 0.55 eV, but with an ε₂ of 5.6 that is too damped to count as a plasmon. The lowest zero that is sharp, or has little loss, is the plasmon at 10.25 eV.", "Up to 8 eV, the mean ε₂ of the transitions between bands has a local peak of 20 at 2.2 eV. For light polarised along a, the ε₂ of the transitions between bands first reaches 1 at 0.37 eV. A clear window, in which it stays under 1 just above the plasmon, is looked for only where the plasmon lies under 5 eV.", "At 633 nm, by axis, ε is 13 + 21i along a, 7.8 + 7.4i along b and 7.0 + 17i along c. Depending on the polarisation, it reflects 49% along a, 32% along b and 46% along c, a contrast of 17 points.", "The absorption of a small sphere of it in water has no strong, clear peak between 0.5 and 5 eV, but rises to 100 μm² per μm³ by 5 eV. The sphere's plasmon needs ε₁ near −3.5 and a small ε₂.", "From 0.3 eV, the lowest energy that is looked at, to 0.48 eV the crystal is hyperbolic: ε₁ is negative for one polarisation and positive for another, and in both larger in size than ε₂. The loss matters least at 0.31 eV, where ε is −48 + 23i along a, −30 + 16i along b and 21 + 5.0i along c. Its upper end is set by the negative ε₁, and just beyond it ε is −6.9 + 7.2i along a."]}, "run_times": {"this_property": ["r²SCAN single point with independent-particle optics (7 atoms, 336 k-points, 84-point k-mesh for the optics, 124 bands, k·p interpolation between the k-points): 88 s on 4 vCPUs (AMD EPYC)."]}}